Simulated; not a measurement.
{"formula": "Cr7Se8", "space_group": "C2/m", "property": "magnetic ground state among collinear orders", "method": {"name": "r²SCAN", "program": "dft", "known_error": "On metals of V to Ni other than oxides and halides in our tests, it told rightly whether a magnet has a net moment or is an antiferromagnet in 82 of 96, made strong magnets' net moments 14% too large on average, and gave moments to 13 of 22 that have no magnetic order. Its competing phases and elements may have used one too. Put on one zero, their energies agreed within 0.13 meV per atom in nine of ten, but about one magnetic run in fifty ended in another state."}, "notes": ["The moments are spins alone, and a site's is that within a sphere whose radius is about 0.4 of its atom's shortest bond.", "A label such as Cr1 counts that element's sites, in the structure's order.", "The polarisation is averaged over about 0.1 eV.", "Without a U, r²SCAN can turn an insulating sulfide or selenide with moments into a metal, as r²SCAN did GaV₄S₈ in our tests, though most such metals had no gap in HSE06 either.", "r²SCAN can give a metal moments that are too large, or that the real one lacks, and can choose the wrong order.", "r²SCAN's large moments on Cr made several metals' volumes over 5% too large in our tests.", "r²SCAN puts the magnetic metals Cr, Fe and Co too low in energy beside many of their compounds, so this crystal's energy above the hull may be too high."], "caution": "Some of these results are doubtful; see the notes after them.", "values": {"magnetic_order": "ferromagnetic", "kind_of_order_is_decided_in_this_method": true, "net_moment_μB_per_formula_unit": 26.0, "magnetisation_T": 1.03, "site_moments_μB": {"Cr1": 3.61, "Cr2": 3.59, "Cr3": 3.41, "Cr4": 3.41, "Se1": -0.11, "Se2": -0.13, "Se3": -0.13}, "spin_polarisation_at_fermi_level_percent": 100, "whole_band_gap_of_the_insulating_spin_eV": 1.75, "list_of_orders": [{"order": "parallel spins", "energy_meV_per_magnetic_atom": 0}, {"order": "spins opposed in half of the Cr2–Cr3 pairs at 3.06 Å, none of the Cr1–Cr4 pairs at 3.19 Å, half of the Cr2–Cr3 pairs at 4.72 Å, none of the Cr2–Cr4 pairs at 4.74 Å and half of the Cr1–Cr3 pairs at 4.80 Å", "energy_meV_per_magnetic_atom": 44}, {"order": "spins opposed in all of the Cr2–Cr3 pairs at 3.06 Å, all of the Cr1–Cr4 pairs at 3.19 Å, all of the Cr2–Cr3 pairs at 4.72 Å, none of the Cr2–Cr4 pairs at 4.74 Å and none of the Cr1–Cr3 pairs at 4.80 Å", "energy_meV_per_magnetic_atom": 53}]}, "structure": {"cell": {"a": 12.222, "b": 7.474, "c": 8.829, "beta": 133.06}, "sites": [["Cr", "2a", 0, 0, 0], ["Cr", "4f", 0.25, 0.25, 0.5], ["Cr", "4h", 0, 0.2678, 0.5], ["Cr", "4i", 0.2647, 0, 0.0073], ["Se", "4i", 0.0349, 0, 0.3317], ["Se", "4i", 0.4522, 0, 0.6666], ["Se", "8j", 0.2162, 0.2428, 0.1693]], "relaxed_in": "r²SCAN", "starting_structure": "a measured one from the Crystallography Open Database"}, "ground_state": {"method": "r²SCAN", "program": "dft", "energy_above_hull_meV_per_atom": 9}, "notes_on_the_results": {"notes": ["By their coarse meshes of k-points, the list's energies can be several meV off.", "Its volume ends 5% larger than in the measured structure from which it began, which is beyond the usual error.", "This is the lowest state found from 19 collinear starts. The list's distances and energies, per Cr, are from rougher runs with fewer k-points, on the structure relaxed from parallel spins. With the two compared states relaxed and with the full k-points, the best other state lies 33 meV per Cr higher. The list leaves out further states, from +55 up.", "It is a half-metal, with its gap in the minority spin."]}}